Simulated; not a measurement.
{"formula": "C10H10CdI2N10", "space_group": "P-1", "property": "orbital make-up of the electronic states", "method": {"name": "r²SCAN+rVV10, with Löwdin's projections of the states", "program": "our DFT code", "known_error": "In our tests on 61 crystals, our DFT code and VASP agreed within 0.05 eV on a centre and 1 point on a share nine times in ten, but another choice of orbitals often changes a share by 10 to 60% of itself, and typically moves a centre by 0.1 eV, or by 0.3 for an early metal's d and 0.7 for a metal's p."}, "notes": ["Our DFT code projects the states on free atoms' orbitals, made orthogonal by Löwdin's method, and our own script averages over energy, so counts and shares are approximate.", "A shell's centre is the mean energy of the middle 80% of its filled states, over all its element's atoms, and its marks are the means around their 10% and 90% points. Its count includes its share of the bonds, so a formally empty shell has one too.", "In our tests against measurement (in arXiv:1505.05245 and arXiv:2007.11150), r²SCAN put the d states of Zn and Cd 1.6 to 3.2 eV too high.", "Energies are from the valence-band top, and states are counted down to −12 eV, or −17 for Cd 4d. A shell may have gaps between its marks, so its centre is a mean and needn't be a level. Weight in a distant band can pull a mark far out, and the centre too.", "The shares of the highest filled and the lowest empty state are means over any states that are degenerate with them. Those within 0.3 eV can differ, since a flatter band nearby can outweigh that state.", "The rest of the states lies in shells that aren't named, such as most elements' outer s, or in no orbital, as between the atoms. Most metals' empty p shells aren't projected on, so their neighbours' counts and shares take in part of that weight.", "These states are calculated without spin–orbit coupling, which would split I 5p.", "The remaining notes are on the crystal's structure and ground state.", "In a crystal of molecules, the gap in r²SCAN+rVV10 was typically 35 to 45% narrower than by G₀W₀ in our tests."], "caution": "Some of these results are doubtful; see the notes after them.", "structure": {"cell": {"a": 8.685, "b": 9.75, "c": 10.869, "alpha": 82.51, "beta": 80.67, "gamma": 72.86}, "sites": [["Cd", "2i", 0.1932, 0.3751, 0.2528], ["C", "2i", 0.0712, 0.2141, 0.5115], ["C", "2i", 0.1014, 0.9205, 0.1394], ["C", "2i", 0.1855, 0.8549, 0.0332], ["C", "2i", 0.2031, 0.1099, 0.0902], ["C", "2i", 0.2844, 0.9234, 0.9483], ["C", "2i", 0.2817, 0.0679, 0.4229], ["C", "2i", 0.2614, 0.8551, 0.5571], ["C", "2i", 0.348, 0.2418, 0.9905], ["C", "2i", 0.4003, 0.783, 0.4814], ["C", "2i", 0.4695, 0.8595, 0.3826], ["N", "2i", 0.1061, 0.0481, 0.1703], ["N", "2i", 0.0737, 0.0923, 0.5807], ["N", "2i", 0.1928, 0.2067, 0.4153], ["N", "2i", 0.1781, 0.7996, 0.6537], ["N", "2i", 0.2416, 0.2329, 0.095], ["N", "2i", 0.2084, -0.0007, 0.5239], ["N", "2i", 0.2884, 0.052, 0.9821], ["N", "2i", 0.3716, 0.8775, 0.8425], ["N", "2i", 0.3819, 0.1353, 0.9185], ["N", "2i", 0.4141, 0.0016, 0.3509], ["H", "2i", 0.0225, 0.6874, 0.4692], ["H", "2i", 0.0245, 0.8674, 0.205], ["H", "2i", 0.0761, 0.8618, 0.7031], ["H", "2i", 0.1763, 0.751, 0.0158], ["H", "2i", 0.2103, 0.6916, 0.676], ["H", "2i", 0.3791, 0.7775, 0.8211], ["H", "2i", 0.4029, 0.3296, 0.967], ["H", "2i", 0.4474, 0.9309, 0.7875], ["H", "2i", 0.4236, 0.1969, 0.6766], ["H", "2i", 0.452, 0.6684, 0.5004], ["I", "2i", 0.1144, 0.4421, 0.7388], ["I", "2i", 0.4423, 0.4981, 0.2326]], "relaxed_in": "r²SCAN+rVV10", "starting_structure": "a measured one from the Crystallography Open Database"}, "values": {"filled_shells": {"Cd 4d": {"electrons_per_atom": 10.0, "centre_eV": -7.31, "lower_mark_eV": -7.8, "upper_mark_eV": -6.5}, "C 2p": {"electrons_per_atom": 2.4, "centre_eV": -5.71, "lower_mark_eV": -10.1, "upper_mark_eV": -1.4}, "N 2p": {"electrons_per_atom": 3.5, "centre_eV": -5.01, "lower_mark_eV": -10.1, "upper_mark_eV": -1.2}, "H 1s": {"electrons_per_atom": 0.6, "centre_eV": -6.79, "lower_mark_eV": -10.5, "upper_mark_eV": -4.3}, "I 5p": {"electrons_per_atom": 5.6, "centre_eV": -0.78, "lower_mark_eV": -2.0, "upper_mark_eV": -0.3}}, "shares_within_0.3_eV_of_the_valence_band_top_percent": {"I 5p": 51, "N 2p": 33, "C 2p": 14, "Cd 4d": 1, "the rest": 1}, "shares_within_0.3_eV_of_the_conduction_band_bottom_percent": {"C 2p": 60, "N 2p": 34, "the rest": 6}, "shares_of_the_highest_filled_state_percent": {"I 5p": 52, "N 2p": 34, "C 2p": 12, "Cd 4d": 1, "the rest": 1}, "shares_of_the_lowest_empty_state_percent": {"C 2p": 60, "N 2p": 35, "the rest": 5}}, "ground_state": {"method": "r²SCAN+rVV10", "program": "our DFT code", "energy_above_hull_meV_per_atom": 173, "magnetic_order": "none"}, "notes_on_the_results": {"notes": ["What a shell has below the lowest energy that is counted, as in the 2s bands of N, O and F, is left out, so its count can be short. That limit may run through a band here, so the marks and centres of C 2p, N 2p and H 1s may depend on it.", "The remaining notes are on the crystal's structure and ground state.", "Its cell's c ends 6% shorter than in the measured structure from which it began. The calculation leaves out thermal and zero-point expansion."]}, "run_times": {"this_property": ["Our DFT code, r²SCAN+rVV10 single point with density of states (66 atoms, 3×3×3 k-mesh, 252-point k-mesh for the density of states): 4.8 min on 16 vCPUs (Intel Xeon)."]}}